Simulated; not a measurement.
{"formula": "AgCr(SeO3)2", "space_group": "Pna2_1", "property": "orbital make-up of the electronic states", "method": {"name": "r²SCAN+U (U = 1 eV on Cr), with Löwdin's projections of the states", "program": "our DFT code", "known_error": "In our tests on eleven compounds of Cr to Ni, VASP's U, which acts on other orbitals than our DFT code's, gave the d states 1 to 9 points more of the valence edge, in one made the lowest empty state another band's, and moved the d states' centre up by up to 0.4 eV and the anion's p down by up to 0.6 in the five where those were compared, while another choice of orbitals often changes a share by 10 to 60% of itself."}, "notes": ["Our DFT code projects the states on free atoms' orbitals, made orthogonal by Löwdin's method, and our own script averages over energy, so counts and shares are approximate.", "A shell's centre is the mean energy of the middle 80% of its filled states, over all its element's atoms, and its marks are the means around their 10% and 90% points. Its count includes its share of the bonds, so a formally empty shell has one too.", "What a shell has below the lowest energy that is counted, as in the 2s bands of N, O and F, is left out, so its count can be short.", "Energies are from the valence-band top, and states are counted down to −12 eV. A shell may have gaps between its marks, so its centre is a mean and needn't be a level. Weight in a distant band can pull a mark far out, and the centre too.", "The U lowers the filled states of the shell that it acts on and raises the empty ones, so these figures depend on its size.", "The shares of the highest filled and the lowest empty state are means over any states that are degenerate with them. Those within 0.3 eV can differ, since a flatter band nearby can outweigh that state.", "The rest of the states lies in shells that aren't named, such as most elements' outer s, or in no orbital, as between the atoms. Most metals' empty p shells aren't projected on, so their neighbours' counts and shares take in part of that weight.", "These states are calculated without spin–orbit coupling, which would split Se 4p.", "The remaining notes are on the crystal's structure and ground state.", "In our tests on oxides, the gap in r²SCAN with a U missed measured ones by 0.5 eV on average, and was about as often too wide as too narrow.", "r²SCAN+U can choose the wrong magnetic order, or give one to a crystal that really has none."], "caution": "The crystal's structure or ground state is in some doubt; see the notes after the results.", "structure": {"cell": {"a": 13.837, "b": 5.229, "c": 7.608}, "sites": [["Ag", "4a", 0.1204, 0.1225, 0], ["Cr", "4a", 0.126, 0.792, 0.4876], ["Se", "4a", 0.0296, 0.305, 0.6732], ["Se", "4a", 0.2197, 0.2737, 0.3044], ["O", "4a", 0.0122, 0.5817, 0.5578], ["O", "4a", 0.0379, 0.0922, 0.5017], ["O", "4a", 0.0866, 0.7577, 0.2348], ["O", "4a", 0.1647, 0.8361, 0.7392], ["O", "4a", 0.2132, 0.4893, 0.4759], ["O", "4a", 0.2386, -0.0021, 0.4162]], "relaxed_in": "r²SCAN+U (U = 1 eV on Cr)", "starting_structure": "a guess, made by putting other elements into another crystal's structure, and relaxing or resizing it with learned potentials"}, "values": {"filled_shells": {"Ag 4d": {"electrons_per_atom": 9.9, "centre_eV": -1.73, "lower_mark_eV": -3.4, "upper_mark_eV": -0.7}, "Cr 3d": {"electrons_per_atom": 4.1, "centre_eV": -2.33, "lower_mark_eV": -5.9, "upper_mark_eV": -0.3}, "Se 4p": {"electrons_per_atom": 2.1, "centre_eV": -5.7, "lower_mark_eV": -7.2, "upper_mark_eV": -1.7}, "O 2p": {"electrons_per_atom": 4.9, "centre_eV": -3.62, "lower_mark_eV": -7.0, "upper_mark_eV": -1.2}}, "shares_within_0.3_eV_of_the_valence_band_top_percent": {"O 2p": 42, "Cr 3d": 28, "Ag 4d": 20, "Se 4p": 4, "the rest": 6}, "shares_within_0.3_eV_of_the_conduction_band_bottom_percent": {"Cr 3d": 53, "O 2p": 13, "Se 4p": 9, "the rest": 25}, "shares_of_the_highest_filled_state_percent": {"O 2p": 42, "Cr 3d": 23, "Ag 4d": 19, "Se 4p": 7, "the rest": 9}, "shares_of_the_lowest_empty_state_percent": {"Cr 3d": 48, "Se 4p": 11, "O 2p": 9, "the rest": 31}}, "ground_state": {"method": "r²SCAN+U", "program": "our DFT code", "energy_above_hull_meV_per_atom": 0, "magnetic_order": "antiferromagnetic", "kind_of_order_is_decided_in_this_method": false}, "notes_on_the_results": {"notes": ["The remaining notes are on the crystal's structure and ground state.", "The magnetic order is undecided, since the lowest states are too close to rank with confidence.", "The gap depends on the order: in r²SCAN+U and on the same k-points, another state, with a net moment of 3.0 μB per formula unit, has a gap that is 0.31 eV narrower."]}, "run_times": {"this_property": ["Our DFT code, r²SCAN+U single point with density of states (40 atoms, 60 k-points, 352-point k-mesh for the density of states, spin-polarised): 7.6 min on 16 vCPUs (AMD EPYC)."]}}